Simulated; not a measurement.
{"formula": "ScAu2", "space_group": "I4/mmm", "property": "relaxed structure and ground state", "method": {"name": "LDA", "program": "dft", "in_general": "The crystal is relaxed with density functional theory in a plane-wave PAW code, using LDA, the local density approximation, with spin. DFT starts from a learned potential's guess (PET-MAD or PET-OMat) where that lies near the starting structure, and from the starting structure too where the guess goes far. A few collinear magnetic orders are tried wherever a moment survives, and the relaxation keeps the starting symmetry unless such an order lowers it. All this is at 0 K, for perfectly ordered crystals, without zero-point energy, spin–orbit coupling, a Hubbard U or long-range dispersion forces.", "caveats": ["Its PAW files were made for PBE, and in tests two programs' LDA formation energies typically differed by 0.01 eV per atom, and by 0.02 in oxides."]}, "values": {"volume_Å3_per_atom": 17.32, "density_g_per_cm3": 14.02, "formation_energy_eV_per_atom": -0.891, "band_gap_eV": 0.0, "magnetic_order": "none"}, "structure": {"cell": {"a": 3.477, "c": 8.598}, "sites": [["Sc", "2a", 0, 0, 0], ["Au", "4e", 0, 0, 0.3362]], "relaxed_in": "LDA", "starting_structure": "a calculated one from the Materials Project", "before_relaxation": {"space_group": "I4/mmm", "cell": {"a": 3.544, "c": 8.777}, "sites": [["Sc", "2a", 0, 0, 0], ["Au", "4e", 0, 0, 0.3369]]}}, "notes_on_the_results": {"notes": ["Relaxed ScAu₂: space group I4/mmm, 3 atoms in the primitive cell, 17.32 Å³ per atom, 14.02 g/cm³", "Neighbours: Sc has 10 Au (8 at 2.83 and 2 at 2.89 Å) and 4 Sc at 3.48 Å. Au has 5 Au (1 at 2.82 and 4 at 2.87 Å) and 5 Sc (4 at 2.83 and 1 at 2.89 Å).", "Formation energy: −0.891 eV per atom, from hcp Sc (space group P6_3/mmc) and fcc Au (space group Fm-3m).", "Magnetism: no moments. No lower state came from starting with parallel spins.", "Band gap (LDA): none, so it is a metal. The density of states at the Fermi level, averaged over about 0.1 eV, is 0.35 per eV per atom."]}, "run_times": {"this_calculation": ["LDA single point, 4 runs (3 atoms): from 3 s (200 k-points, spin-polarised) to 3 s (576 k-points, spin-polarised, light settings) on 4 vCPUs (AMD EPYC), summing to 12 s.", "LDA relaxation, 2 runs (3 atoms): 5 s (864 k-points, 7 steps) and 9 s (4,000 k-points, 4 steps) on 4 vCPUs (AMD EPYC).", "LDA single point with band energies (3 atoms, 864 k-points, bands at 348 k-points): 5 s on 4 vCPUs (AMD EPYC).", "Together these used 2.1 vCPU-minutes."]}}